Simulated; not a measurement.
{"formula": "YMgRh2", "space_group": "P4/mmm", "property": "relaxed structure and formation energy", "method": {"name": "r²SCAN", "program": "dft", "known_error": "On alloys and other crystals with few anions or none in our tests, it missed measured formation enthalpies by 0.05 eV per atom and volumes by 1.5% on average. Its competing phases and elements may have used any of our builds. Put on one zero, their energies agreed within 0.13 meV per atom in nine of ten, but about one magnetic run in fifty ended in another state."}, "notes": ["A learned potential took the relaxation's first steps, and DFT finished it. No distortion of lower symmetry was looked for, except any that an order of spins or orbitals brings, so the crystal may be unstable against one.", "The hull is built from a list of measured and predicted phases of these elements, in the same method. Most of those were relaxed by a learned potential and then loosely by DFT, which in a few left the potential's cell as it was.", "In our tests the cohesive energies of 22 transition metals missed by 0.4 eV per atom on average, and a compound carries its elements' errors in proportion.", "The states at the Fermi level are averaged over about 0.1 eV.", "The formation energy is relative to hcp Y (ferromagnetic in r²SCAN, unlike the real metal; the moments lower that metal by about 40 meV per Y atom), hcp Mg and fcc Rh."], "values": {"formation_energy_eV_per_atom": -0.682, "energy_above_hull_meV_per_atom": 22, "cohesive_energy_eV_per_atom": 4.86, "band_gap_eV": 0.0, "states_at_fermi_level_per_eV_per_atom": 0.34, "unenhanced_sommerfeld_coefficient_mJ_per_K2_per_mol_of_atoms": 0.81, "density_g_per_cm3": 7.64, "volume_Å3_per_atom": 17.32, "magnetic_order": "none", "dimensions_of_bonding": 3, "is_polar": false, "nearest_neighbours_Å": {"Mg–Rh": 2.76, "Y–Rh": 2.89}, "neighbours": {"Y": "8 Rh at 2.89 Å, 2 Mg at 3.19 Å and 4 Y at 3.29 Å", "Mg": "8 Rh at 2.76 Å and 2 Y at 3.19 Å", "Rh": "4 Mg at 2.76 Å, 4 Y at 2.89 Å and 5 Rh (1 at 2.95 and 4 at 3.29 Å)"}, "shortest_distances_of_other_pairs_Å": {"Mg–Mg": 3.29}, "lowest_mixture_of_other_formulas": [{"formula": "YMg2Rh3", "space_group": "P-3m1", "share_of_atoms": 0.5, "formation_energy_eV_per_atom": -0.634, "structure_is_from": "our own calculations"}, {"formula": "Y2MgRh3", "space_group": "P-3m1", "share_of_atoms": 0.5, "formation_energy_eV_per_atom": -0.768, "structure_is_from": "Alexandria"}], "energy_above_that_mixture_meV_per_atom": 19}, "structure": {"cell": {"a": 3.294, "c": 6.388}, "sites": [["Y", "1a", 0, 0, 0], ["Mg", "1b", 0, 0, 0.5], ["Rh", "2h", 0.5, 0.5, 0.269]], "relaxed_in": "r²SCAN", "before_relaxation": {"source": "a calculated one from the Open Quantum Materials Database", "space_group": "P4/mmm", "cell": {"a": 3.313, "c": 6.419}, "sites": [["Y", "1a", 0, 0, 0], ["Mg", "1b", 0, 0, 0.5], ["Rh", "2h", 0.5, 0.5, 0.2682]]}}, "notes_on_the_results": {"notes": ["The crystal lies 22 meV per atom above another structure of this formula, one from the Materials Project in space group Fm-3m. That structure has a formation energy of −0.704 eV per atom and 17.4 Å³ per atom, and is listed with 4 atoms in its primitive cell. On its own mesh of k-points, that structure's gap is zero in r²SCAN.", "No lower state came from starting with parallel spins."]}, "run_times": {"relaxation_and_ground_state": ["The learned potential PET-MAD, first guess at the structure, which DFT may not use (4 atoms): 22 s on 4 vCPUs (Intel Xeon).", "r²SCAN single point, 4 runs (4 atoms): from 7 s (128 k-points, spin-polarised) to 9 s (486 k-points, spin-polarised, light settings) on 4 vCPUs (Intel Xeon), summing to 32 s.", "r²SCAN relaxation (4 atoms, 512 k-points, 4 steps): 9 s on 4 vCPUs (Intel Xeon).", "r²SCAN relaxation (4 atoms, 3,072 k-points, 5 steps): 14 s on 16 vCPUs (Intel Xeon).", "r²SCAN single point with band energies (4 atoms, 600 k-points, bands at 269 k-points): 7 s on 4 vCPUs (Intel Xeon).", "Together these used 8.4 vCPU-minutes."]}}